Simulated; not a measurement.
{"formula": "Co3Pt", "space_group": "C2/m", "property": "plasma frequency and Fermi velocity", "method": {"name": "r²SCAN", "program": "The DFT code and BoltzTraP2 26.3.1", "known_error": "In our tests on 28 metals, its plasma frequencies missed the measured ones by 13% in the median and were mostly too high, most of all in the magnets Fe and FeSn, at 1.7 and 2.6 times the measured."}, "notes": ["BoltzTraP2 interpolated the bands from 1132 irreducible k-points. The sums over the Fermi surface are at 300 K, without spin–orbit coupling. The plasma frequency is Drude's, unscreened. All electrons are taken to have one mean free path λ, which isn't calculated. Correlations that make electrons heavier are left out.", "These are the figures of the magnetic order that is given, and can change much with that order.", "The remaining notes are on the crystal's structure and ground state.", "r²SCAN puts the magnetic metals Cr, Fe and Co too low in energy beside many of their compounds, so one that has been made can seem unstable, most of all where that element is among its competing phases.", "r²SCAN can give a metal moments that are too large, or that the real one lacks, and can choose the wrong order."], "caution": "The crystal's structure or ground state is in some doubt; see the notes after the results.", "values": {"plasma_frequency_eV": 6.38, "rms_fermi_velocity_1e5_m_per_s": 5.1, "resistivity_times_mean_free_path_1e-16_ohm_m2": 7.57, "lowest_plasma_frequency_eV": 6.0, "highest_plasma_frequency_eV": 6.88, "resistivity_times_mean_free_path_along_best_axis_1e-16_ohm_m2": 5.74, "resistivity_times_mean_free_path_along_worst_axis_1e-16_ohm_m2": 9.44, "spin_polarisation_of_current_percent": 38}, "structure": {"cell": {"a": 8.483, "b": 2.639, "c": 4.44, "beta": 102.33}, "sites": [["Co", "2a", 0, 0, 0], ["Co", "4i", 0.2555, 0, 0.7737], ["Pt", "2d", 0, 0.5, 0.5]], "relaxed_in": "r²SCAN", "starting_structure": "a calculated one from the Alexandria database"}, "ground_state": {"method": "r²SCAN", "program": "dft", "energy_above_hull_meV_per_atom": 87, "magnetic_order": "ferromagnetic"}, "notes_on_the_results": {"notes": ["The plasma frequency is 6.88 eV along b, 6.22 at 24° from [101] and 6.00 at 11° from [10−1], with a root mean square of 6.38.", "The resistivity times λ is 5.74 × 10⁻¹⁶ Ω m² along b, 8.62 at 25° from the normal to the ab plane and 9.44 along [10−1], with a harmonic mean of 7.57.", "The mean plasma frequency is 5.30 eV for the majority spin and 3.55 eV for the minority spin, which add in squares. In these sums the two spins have 0.14 and 0.59 states per eV and atom, with root-mean-square velocities of 9.58 and 3.16 × 10⁵ m/s. With one relaxation time, the current's spin polarisation is 38%, in favour of the majority spin.", "The remaining notes are on the crystal's structure and ground state.", "The crystal lies 87 meV per atom above another structure of this formula, one from the Materials Project in space group P6_3/mmc."]}, "run_times": {"this_property": ["r²SCAN single point with band energies, 4 runs (4 atoms, 4,500 k-points, spin-polarised): from 22 s (bands at 566 k-points) to 39 s (bands at 320 k-points) on 16 vCPUs (Intel Xeon), summing to 2.2 min.", "BoltzTraP2, band interpolation and Boltzmann transport, 2 runs (4 atoms, 11 bands): 16 s (457 irreducible k-points) and 19 s (1,132 irreducible k-points) on 4 vCPUs (AMD EPYC).", "Together these used 37 vCPU-minutes."]}}